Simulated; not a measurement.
{"property": "capture of carriers at a defect's level", "host": "α-quartz SiO₂", "formula": "SiO2", "space_group": "P3_221", "defect": "C on a site of O next to an interstitial Li", "symbol": "C_O–Li_i", "level": "(+2/+1)", "method": "Every value is calculated by DFT, and not measured, in our plane-wave PAW DFT code. Each is under its method's name: the screened hybrid HSE06; DD-r²SCAN, which is r²SCAN with a share of 1/ε∞ = 0.417 of unscreened exact exchange; the middle-range hybrid HISS; or plain r²SCAN, whose gap is too narrow. The cell has 144 sites, on r²SCAN's lattice, with one mean-value k-point and smooth cutoffs centred on 510 eV (HSE06 and HISS) and 540 eV (DD-r²SCAN and r²SCAN). Each charge's start came from a search of many sites, shapes and spins in r²SCAN and HSE06, on an earlier build. HSE06 relaxed those starts. To find two states that a downhill path joins, one charge's structure is then given the other charge and relaxed. Each method relaxed both states at those spins, and followed each along the line through the minima, with closed shells kept unpolarised. Lower electronic states were searched for at both minima's structures, and not at the other points. The points take a looser SCF tolerance than the default, which moved a test's energy by under 0.2 meV. Where the carrier leaves its orbital on the defect, the difference of the two curves is extended as a straight line. Levels have Kumagai and Oba's correction (Phys. Rev. B 89, 195205), and count from that method's own band edges. The ions beyond the cell are added, as a second vibration that a point charge displaces, to the relaxation energies, Huang–Rhys factors, light, barriers and cross-sections. Cross-sections follow Alkauskas, Yan and Van de Walle (Phys. Rev. B 90, 075202), on each method's anharmonic curves. All take HSE06's electron–phonon coupling with the bands within 26 meV of the edge, uncorrected for the cell's charge, and a point charge's Sommerfeld factor at HSE06's harmonic mean mass. That analysis is by our own code. There is no spin–orbit coupling, dispersion term, vibrational entropy or narrowing of the gap by vibrations.", "lab_check": {"result": "This kind missed most of the marks that were set before it was compared with measurements. Only its levels passed. The figures are HSE06's, mostly for Si, Ge and GaN, and no gate oxide or silicon nitride was checked.", "levels": "Passed in HSE06 and DD-r²SCAN, and missed in the other two. 55 of 57 were found, and missed by 0.13 eV on average (10% of the gap), and by up to 0.67. DD-r²SCAN's missed by 0.13, HISS's by 0.18 and r²SCAN's by 0.28. Differences within a host missed by 0.14 eV, which is 90% of their mean size, though those over 0.2 eV had the right sign in 93% of pairs. The only three in oxides (Ga₂O₃ and ZnO) were all about 0.4 eV too shallow (34 to 71% of their depth). HSE06's gaps of GaN and AlN are 8% too narrow, and the other hybrids' 5 to 16% too wide. Oxides' gaps may be further off.", "relaxation_energies": "Missed. 20 were too large by 0.17 eV on average (53% of the measured mean), as an offset and not a factor, and the other hybrids' were larger still. In GaN about 0.07 eV of that comes from how the measured ones are defined. Changes within a host were good to 28%, and those over 0.1 eV had the right sign in 96% of pairs. Ten phonon energies were 37% too low, largely as they leave out the ions beyond the cell.", "light": "Missed. All 16 energies were too low, by 0.45 eV on average (17%; DD-r²SCAN's missed by 12% and HISS's by 11%) and by up to 1.3 in ZnO, though changes over 0.2 eV within a host all had the right sign. Ten widths in GaN were within 11% on average, but their order was unreliable.", "cross_sections": "Missed badly. 30 of 44 got a value. The 16 that release under three times their relaxation energy were off by a median factor of 10, and by up to 10⁵. The other 14 were off by a median factor of about 6,000, and by up to 10¹⁰ or more, nearly all too low, as were all 7 at attractive centres.", "barriers": "Missed. The cross-sections' own had a value for only 11, which missed by 0.02 eV on average, or as much as their size. Of the 16 classical barriers on the curves, 8 were under 0.1 eV, and the rest were 0.12 to 2.3 eV. So a high barrier or a small cross-section here doesn't show that the real capture is slow."}, "known_error": "A random sample, of 69 levels of 25 defects, was repeated in HSE06 in a cell about twice as large, at one k-point. In gaps over 2 eV the levels moved by 0.3% of the gap on average, the relaxation energies by 1.5% of their mean and the barriers by 5% of theirs. In narrower gaps those were 1.3%, 7% and 27%, the last mostly in a few cases. Cross-sections typically moved under twofold, but at worst by over 10⁵ (in Ge). By the later, fuller set of those repeats, about one in nine distances between the minima, and one in seven Huang–Rhys factors, moved by 10% or more. Searching 26 crossings in all coordinates changed their barriers by about 20% of their mean, and lowered 5 by over 0.1 eV. In a small cell, VASP's HSE06 repeated 172 sums of the two relaxation energies to 0.3% of their mean in the wider gaps, and to 0.5% in the narrower. In one more it ended in another electronic state, and was 55% higher. A barrier that rests on an extended curve is rough. Searching 61 defects again, with three times the random moves, found a lower state at 7 of their 183 stable charges (4%).", "definitions": "Q is the mass-weighted distance along the straight line from the higher charge's minimum (x = 0) to the lower's (x = 1). A charge's relaxation energy is its energy at the other's structure above its own minimum. Its phonon energy is from the cell's curvature along Q about that minimum, and its Huang–Rhys factor counts the phonons in its relaxation. A barrier on the curves is the least classical energy at which the two states meet, with the carrier at its band's edge. Tunnelling or a crossing off the line can make a real activation energy far lower, and a repulsive centre's field adds to it. Marcus's is (released − λ)²/4λ, for the mean relaxation energy λ, where the two are within twofold. A capture is inverted if it releases more than the final charge's relaxation energy. Light's energies are vertical ones, between the level and that band's edge. They're given where they lie in the gap and both charges keep the carrier on the defect, and don't show that it glows. A width is at half height, for a Gaussian. It takes one vibration along the line for all those in the cell, and so is narrower than they would give wherever soft and stiff ones both take part. A cross-section is for direct capture by many phonons alone, into one final structure, and is the coefficient over √(3kT/m), with the density-of-states mass. It leaves out capture through excited or hydrogen-like states, other vibrations, Auger capture and light, so a real one can be far larger. The carrier is taken to be in its band, though many oxides trap holes by themselves. A host's atom between the sites, with an empty site beside it, has sometimes just swung aside by about 1 Å, with its bonds whole. A small v is a vacancy.", "notes_with_values_in_HSE06_unless_they_name_another_method": ["Some of these results are doubtful; see the notes after them."], "band_gap_eV": {"HSE06": 7.82, "DD-r²SCAN": 10.58, "HISS": 8.97, "r²SCAN": 6.61}, "level_above_valence_band_eV": {"HSE06": 3.83, "DD-r²SCAN": 5.32, "HISS": 4.48, "r²SCAN": 2.87}, "distance_between_the_minima_u½Å": {"HSE06": 8.85, "DD-r²SCAN": 9.53, "HISS": 9.3, "r²SCAN": 8.7}, "longest_move_of_an_atom_Å": {"HSE06": 1.05, "DD-r²SCAN": 1.07, "HISS": 1.07, "r²SCAN": 1.05}, "part_of_each_relaxation_energy_from_ions_beyond_the_cell_eV": 0.33, "states": [{"charge": 2, "net_spin_μB": 1, "structure_in_HSE06": "One Si lies between the sites, with 3 O at 1.57 to 1.85 Å, 1 C at 1.82 Å and 1 Si at 2.47 Å. One O lies between the sites, with 1 C at 1.36 Å and 1 Si at 1.62 Å. One Li lies between the sites, with 4 O at 1.90 to 1.99 Å and 2 Si at 2.56 to 2.59 Å. One C lies 0.41 Å from a 2-fold site of O, with 1 O at 1.36 Å and 2 Si at 1.82 to 1.85 Å. A 4-fold site of Si is empty, 1.11 Å from the Si, 1.44 Å from the O and 5.55 Å from the Li. A 2-fold site of O is empty, 2.61 Å from the Si, 1.33 Å from the O and 4.42 Å from the Li. The two empty sites are 1.61 Å apart.", "relaxation_energy_eV": {"HSE06": 2.01, "DD-r²SCAN": 2.11, "HISS": 2.14, "r²SCAN": 1.85}, "phonon_energy_meV": {"HSE06": 32, "DD-r²SCAN": 33, "HISS": 33, "r²SCAN": 32}, "Huang_Rhys_factor": {"HSE06": 55.0, "DD-r²SCAN": 57.0, "HISS": 58.0, "r²SCAN": 51.0}}, {"charge": 1, "net_spin_μB": 2, "structure_in_HSE06": "One Si lies between the sites, with 2 O at 1.61 to 1.64 Å and 1 C at 1.83 Å. One O lies between the sites, with 1 C at 1.36 Å and 1 Si at 1.62 Å. One Li lies between the sites, with 4 O at 1.94 to 2.00 Å and 2 Si at 2.58 to 2.63 Å. One C lies 0.30 Å from a 2-fold site of O, with 1 O at 1.36 Å and 2 Si at 1.83 to 1.85 Å. A 4-fold site of Si is empty, 1.14 Å from the Si, 1.68 Å from the O and 5.63 Å from the Li. A 2-fold site of O is empty, 2.72 Å from the Si, 1.42 Å from the O and 4.51 Å from the Li. The two empty sites are 1.61 Å apart.", "relaxation_is_a_rough_one_from_an_extended_curve_in": "HSE06, HISS and r²SCAN", "relaxation_energy_eV": {"HSE06": 3.37, "DD-r²SCAN": 3.83, "HISS": 3.82, "r²SCAN": 3.21}, "phonon_energy_meV": {"HSE06": 21, "DD-r²SCAN": 20, "HISS": 21, "r²SCAN": 21}, "Huang_Rhys_factor": {"HSE06": 150.0, "DD-r²SCAN": 170.0, "HISS": 170.0, "r²SCAN": 140.0}}], "electron_capture": {"reaction": "C_O–Li_i(+2) + e⁻ → C_O–Li_i(+1)", "centre": "attractive", "energy_released_eV": {"HSE06": 3.99, "DD-r²SCAN": 5.26, "HISS": 4.49, "r²SCAN": 3.74}, "barrier_rests_on_an_extended_curve_in": "HSE06, DD-r²SCAN, HISS and r²SCAN", "barrier_on_the_curves_eV": {"HSE06": 0.08, "DD-r²SCAN": "0.3 to 0.7, by where the extension begins", "HISS": 0.07, "r²SCAN": 0.06}, "Marcus's_barrier_eV": {"HSE06": 0.16, "DD-r²SCAN": 0.44, "HISS": 0.19, "r²SCAN": 0.14}, "emitted_light_eV": {"DD-r²SCAN": 1.43}, "absorbed_light_that_frees_the_carrier_eV": {"HSE06": 6.01, "DD-r²SCAN": 7.37, "HISS": 6.63, "r²SCAN": 5.59}, "doubts_on_the_cross_section": "A value over 8.7e-14 cm² passes what s-wave scattering allows at 300 K, so it only shows that the capture is very fast.", "direct_multiphonon_cross_section_at_300_K_cm²": {"HSE06": 1.6e-13, "HISS": 1.8e-13, "r²SCAN": 2.4e-13}, "its_range_among_the_hybrids_in_decades": 0.1, "in_HSE06": {"coupling_eV_per_u½Å": 0.015, "coupling_taken_at": "C_O–Li_i(+1)", "Sommerfeld_factor_at_300_K": 51.0, "coefficient_at_300_K_cm³_per_s": 2.7e-06, "cross_section_cm²": {"150 K": 2.4e-13, "450 K": 1.4e-13}, "its_activation_energy_near_300_K_eV": -0.01}}, "hole_capture": {"reaction": "C_O–Li_i(+1) + h⁺ → C_O–Li_i(+2)", "centre": "repulsive", "energy_released_eV": {"HSE06": 3.83, "DD-r²SCAN": 5.32, "HISS": 4.48, "r²SCAN": 2.87}, "barrier_on_the_curves_eV": {"HSE06": "not found, as the level stops moving", "DD-r²SCAN": "not found, as the level stops moving", "HISS": "not found, as the level stops moving"}, "Marcus's_barrier_eV": {"HSE06": 0.12, "DD-r²SCAN": 0.46, "HISS": 0.19, "r²SCAN": 0.01}, "emitted_light_eV": {"HSE06": 1.81, "DD-r²SCAN": 3.21, "HISS": 2.34, "r²SCAN": 1.02}, "its_width_at_0_K_eV": {"HSE06": 0.5, "DD-r²SCAN": 0.5, "HISS": 0.51, "r²SCAN": 0.5}, "absorbed_light_that_frees_the_carrier_eV": {"DD-r²SCAN": 9.15}, "doubts_on_the_cross_section": "In r²SCAN the curves cross close to the minimum at which the coupling was taken, where a coupling that is linear in the move vanishes, so the cross-section may be off tenfold or more, mostly by being too small. A point charge overstates the repulsion of so heavy or weakly screened a carrier.", "direct_multiphonon_cross_section_at_300_K_cm²": {"r²SCAN": "under 1e-24"}, "in_HSE06": {"coupling_eV_per_u½Å": 0.012, "coupling_taken_at": "C_O–Li_i(+1)", "Sommerfeld_factor_at_300_K": 4.2e-10}}, "agreement_between_methods": {"the_level_lies": {"in the gap's lower half": "HSE06, HISS and r²SCAN", "in the gap's upper half": "DD-r²SCAN"}, "the_electron's_capture_is": {"inverted": "HSE06, DD-r²SCAN, HISS and r²SCAN"}, "the_hole's_capture_is": {"inverted": "HSE06, DD-r²SCAN, HISS and r²SCAN"}, "range_of_λ_among_the_hybrids_as_percent_of_its_mean": 10}, "atoms_in_HSE06": {"orbital_that_takes_the_carrier": "By Löwdin's projections at x = 0.44 and one k-point, which can make like atoms differ, it has 63% on Si1 (mostly p), 7% on O5 (mostly p), 7% on C1 (mostly p) and 6% on O2 (mostly p), and 1% on the half of the atoms that is furthest from the defect.", "bonds_and_near_distances_that_change_most_Å_from_+2_to_+1": ["O5–Si1 1.850 → 3.039", "Si4–Si1 2.472 → 2.860", "Si4–O5 1.761 → 1.618", "O5–Si6 1.747 → 1.610", "Si5–Li1 2.588 → 2.631", "O8–Li1 1.941 → 1.984"], "columns": "atom | place at x = 0, in Å from the defect's middle | move to x = 1, in Å | moments at x = 0 and 1, in μB | Bader charges likewise", "nearest_atoms": ["O1 | -0.23 -0.26 -0.44 | 0.03 -0.19 -0.24 | 0.16 0.17 | -1.44 -1.43", "Li1 | 2.87 1.86 -2.71 | -0.01 0.05 -0.10 | 0.00 0.00 | 0.90 0.91", "C1 | -1.49 -0.11 0.07 | 0.10 0.10 -0.24 | 0.58 0.66 | -0.82 -0.83", "Si1 | -1.29 -0.46 1.84 | -0.20 0.38 -0.18 | 0.07 0.65 | 3.17 2.42", "Si2 | 1.31 -0.11 -0.89 | 0.05 -0.07 -0.09 | 0.02 0.02 | 3.35 3.34", "O2 | -0.49 0.68 2.57 | 0.30 -0.06 -0.26 | 0.01 0.07 | -1.67 -1.68", "O3 | -0.78 -2.01 1.91 | -0.57 0.31 0.02 | 0.02 0.09 | -1.64 -1.67", "O4 | 2.46 0.01 0.23 | 0.00 -0.08 -0.04 | 0.00 0.00 | -1.67 -1.67", "Si3 | -3.08 -0.18 -0.86 | 0.04 0.02 -0.12 | 0.07 0.09 | 3.26 3.25", "O5 | -2.58 -0.99 3.06 | -0.70 -0.47 0.63 | 0.00 0.02 | -1.69 -1.68", "O6 | 1.34 1.30 -1.73 | 0.03 -0.03 -0.01 | 0.00 0.00 | -1.69 -1.69", "O7 | 4.35 0.83 -3.37 | 0.02 -0.03 0.04 | 0.00 0.00 | -1.69 -1.69", "O8 | 4.35 2.92 -2.04 | 0.02 0.00 0.01 | 0.00 0.00 | -1.69 -1.69", "O9 | 1.39 2.50 -3.88 | -0.14 0.10 0.09 | 0.00 0.00 | -1.68 -1.69", "Si4 | -1.96 -2.63 2.83 | -0.32 0.12 0.14 | 0.00 0.02 | 3.32 3.35", "Si5 | 0.28 1.96 -2.81 | -0.06 -0.04 0.07 | 0.00 0.01 | 3.34 3.34", "O10 | -4.13 -0.81 5.40 | 0.01 0.26 0.57 | 0.00 0.00 | -1.67 -1.68", "Si6 | -3.03 -0.07 4.48 | -0.16 -0.13 0.21 | 0.00 0.03 | 3.34 3.35"]}, "curves_in_HSE06": {"columns": "x | Q in u½Å | the cell's energy in eV above its own minimum, of C_O–Li_i(+2) | of C_O–Li_i(+1). Brackets mark a point that the curve leaves out, as one charge's electrons are changing their state there or before it, and a dash one that wasn't obtained.", "points": ["-0.38 | -3.36 | 2.662 | (5.445)", "-0.30 | -2.68 | 1.453 | (4.348)", "-0.22 | -1.93 | 0.639 | (3.617)", "-0.15 | -1.31 | 0.256 | (3.272)", "0.00 | 0.00 | 0.000 | (2.886)", "0.11 | 0.98 | 0.087 | 2.461", "0.22 | 1.97 | 0.284 | 1.930", "0.33 | 2.95 | 0.520 | 1.429", "0.44 | 3.93 | 0.755 | 1.001", "0.56 | 4.92 | 0.968 | 0.652", "0.67 | 5.90 | 1.154 | 0.377", "0.78 | 6.88 | 1.322 | 0.174", "0.89 | 7.86 | 1.490 | 0.046", "1.00 | 8.85 | 1.683 | 0.000", "1.20 | 10.58 | 2.175 | 0.170", "1.36 | 12.04 | 2.852 | 0.634", "1.52 | 13.45 | 3.819 | 1.427", "1.68 | 14.86 | 5.164 | 2.621"]}, "host_crystal": {"primitive_cell_Å": ["4.9192 0.0000 0.0000", "-2.4596 4.2602 0.0000", "0.0000 0.0000 5.4160"], "supercell_matrix": [[-2, 1, 0], [-2, -3, 0], [2, 1, 2]], "nearest_image_Å": 13, "means_over_directions_in_r²SCAN": {"optical_permittivity": 2.4, "static_permittivity": 4.5, "mean_longitudinal_optical_phonon_meV": 124}, "masses_of_one_band_and_valley_in_HSE06": {"electron": {"density_of_states": 0.49, "harmonic_mean": 0.49}, "hole": {"density_of_states": 4.2, "harmonic_mean": 3.0}}}, "notes_on_the_results": {"notes_with_values_in_HSE06_unless_they_name_another_method": ["C_O–Li_i(+2) is never the lowest charge (a negative U), by at least 0.24 eV: +3 and +1 are equal at 1.24 eV from the valence band's edge.", "This C_O–Li_i(+1) lies 2.83 eV above the lowest that was found at that charge, and so is metastable. The level between the two charges' lowest states is at 1.00 eV from the valence band's edge.", "In the search for starts this pair at +2 and +1 lay above its separated parts at every Fermi level, so there it isn't bound, and would last only while they can't move.", "In HSE06, DD-r²SCAN and HISS the level stops moving along the line before it reaches the valence band. An excited state, which an extended curve may follow, or other motions could still take it there, so this doesn't show that holes are captured slowly.", "In HSE06, DD-r²SCAN, HISS and r²SCAN an atom moves by over 0.6 Å, so one straight vibration describes the change only roughly.", "In DD-r²SCAN the range of the electron's barrier includes an extension from a point at which two orbitals seem to mix, which tends to be too high.", "In DD-r²SCAN the carrier changes its orbital on the defect between the minima. The curves keep to one orbital, so barriers beyond that change are less sure.", "A level that involves a strongly relaxed state can depend on the cell. "]}, "run_times": ["HSE06 relaxation and search for lower electronic states in our DFT code, 4 runs (145 atoms): 23 to 29 s each on one H100.", "HSE06 in our DFT code: both charges' relaxations, the points of both curves, and the searches for lower electronic states (145 atoms): 226 s on one H100.", "HSE06 relaxation of the perfect supercell, and band edges in the primitive cell, in our DFT code (144 atoms): 15 s on one H200.", "HSE06 electron–phonon couplings with the band edges in our DFT code (145 atoms): 155 s on one H100.", "DD-r²SCAN in our DFT code: both charges' relaxations, the points of both curves, and the searches for lower electronic states (145 atoms): 310 s on one H100.", "DD-r²SCAN relaxation of the perfect supercell, and band edges in the primitive cell, in our DFT code (144 atoms): 14 s on one H200.", "HISS in our DFT code: both charges' relaxations, the points of both curves, and the searches for lower electronic states (145 atoms): 255 s on one H100.", "HISS relaxation of the perfect supercell, and band edges in the primitive cell, in our DFT code (144 atoms): 24 s on one H200.", "r²SCAN in our DFT code: both charges' relaxations, the points of both curves, and the searches for lower electronic states (145 atoms): 986 s on 32 vCPUs (AMD EPYC 9755).", "r²SCAN relaxation of the perfect supercell, and band edges in the primitive cell, in our DFT code (144 atoms): 10 s on 32 vCPUs (AMD EPYC)."]}